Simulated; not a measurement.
{"property": "migration barrier, by several methods", "host": "Si3N4", "host_structure": "β-phase", "defect": "interstitial Au", "charge": -1, "unpaired_electrons": 0, "definition": "The highest point of the lowest path that was found on which the guest can travel without end in at least one direction, counted from the defect's lowest form (a form is a relaxed local minimum), at a fixed charge and spin. As for diffusion in equilibrium, the path needn't pass through that form, though a guest that starts there has to get out of it first. The guest may take a host atom's site while that atom stays beside it (within 3.3 Å for the lowest form, unless the path has a lower one, and about 4.3 Å on the way, or 0.3 Å more in the larger cell). It leaves out the energy to form the defect, and any trapping at others. That path is r²SCAN's, for travel along [0 0 1]. A rough first look in r²SCAN tried the charges +3, +1 and −1, and set aside +3, for which it had no lowest form that held its carriers. This one was taken as the lowest of the rest over part of the gap. It needn't be the stable one at a given Fermi level.", "in_every_method": "The structures are r²SCAN's, in fixed supercells on the host's r²SCAN lattice, and the other methods' values are at those. A method shares the doubts of those that it builds on. There is no zero-point, thermal or spin–orbit term, and the two functionals have no added dispersion term. The values are for supercells with no spin polarisation, and a state with opposite moments on two parts of the defect can be lower. A charged cell has a uniform background, and no correction, which would nearly cancel in a barrier.", "check_against_measurements": "Only the two functionals were set against measurements of anything like this defect. The search can miss a lower form or path, which no later method would mend, and a measured barrier can include trapping or be along a harder direction.", "methods": [{"method": "r²SCAN", "program": "dft", "how": "Plane-wave PAW DFT, on the host's r²SCAN lattice, with the supercell fixed and all atoms free. Forms were relaxed from many starts and joined by climbing-image elastic bands, in r²SCAN at 420 eV, in 126 sites with one mean-value k-point. The search then went on from its low forms and hops in 280 sites with the Γ point. In all it took 78 relaxations and 53 bands in r²SCAN. r²SCAN's barrier is from single points on the deciding structures, at 520 eV with one mean-value k-point. Those runs were made earlier, and aren't among the times below.", "known_error": "It missed 10 loosely measured barriers of interstitials, most in nitrides, by 0.43 eV on average (at worst 1.15 too low).", "barrier_eV": 0.2}, {"method": "HSE06", "program": "dft", "how": "r²SCAN's value, plus the change from r²SCAN to HSE06 in self-consistent single points, in 126 sites at 520 eV with one mean-value k-point.", "known_error": "With its own structures it did about as well as r²SCAN on those.", "barrier_eV": 0.16}, {"method": "RPA+ on r²SCAN's orbitals", "program": "dft", "how": "r²SCAN's value, plus the change from r²SCAN to exact exchange with random-phase correlation and a local short-range correction, evaluated once on r²SCAN's orbitals. That is for the whole cell of 126 sites at 500 eV, without the cores' correlation, at the one k-point (½, ½, 0).", "known_error": "It wasn't checked on this sort of defect, and was no nearer than r²SCAN to other guests' measured barriers. Another k-point moved its change by up to 0.24 eV in a test with a small gap, and by 0.03 or less in four others.", "barrier_eV": 0.13, "each_run_with_its_scf": ["24.6 minutes on 32 vCPUs, with 25 GiB", "31.0 minutes on 32 vCPUs, with 25 GiB"]}, {"method": "RPA+ on HSE06's orbitals", "program": "dft", "how": "HSE06's value, plus the change from HSE06 to exact exchange with random-phase correlation and a local short-range correction, evaluated once on HSE06's orbitals. That is for the whole cell of 126 sites at 500 eV, without the cores' correlation, at the one k-point (½, ½, 0).", "known_error": "It wasn't checked on this sort of defect, and was no nearer than r²SCAN to other guests' measured barriers. Other k-points moved its change by up to 0.05 eV in five hops in Si and Ge.", "barrier_eV": 0.12, "each_run_with_its_scf": ["32.8 minutes on 32 vCPUs, with 33 GiB", "30.8 minutes on 32 vCPUs, with 32 GiB"]}, {"method": "CCSD(T) embedded in RPA+", "program": "dft", "how": "The value in RPA+ on HSE06's orbitals, plus the change when coupled cluster with singles, doubles and perturbative triples replaces it for 92 electrons on and around 1 Au, 6 Si and 9 N, in the same cell and at the same k-point. It keeps about 8 to 11 virtual natural orbitals for each occupied one, with an MP2 correction for more. The rest of the crystal stays in RPA+.", "known_error": "It wasn't checked on this sort of defect, and was no nearer than r²SCAN to other guests' measured barriers. A larger region or more virtual orbitals moved it by up to 0.03 eV in five simple closed-shell hops.", "barrier_eV": 0.14, "each_run_with_its_scf_and_rpa": ["185.7 minutes on 60 vCPUs, with 69 GiB", "132.5 minutes on 60 vCPUs, with 68 GiB"]}], "warnings_in_those_runs": {"correlation_precision": "With these settings, the correlated method runs partly below double precision."}, "structures": {"about": "r²SCAN's places in the smaller cell, in Å, of the atoms near the change, at the minimum and then at the saddle, where like atoms are paired by nearness. The saddle needn't lie beside the minimum, so the arrows needn't show a single hop, and an atom's periodic image may be nearer to the guest than the place that is shown. A star marks CCSD(T)'s region.", "unit_cell_ang": [[7.605, 0.0, 0.0], [-3.803, 6.587, 0.0], [0.0, 0.0, 2.906]], "supercell_ang": [[0.0, 0.0, 8.717], [0.0, 13.173, 0.0], [-11.408, -6.587, 0.0]], "atoms": ["Au* 0.00 0.00 0.00 → 0.00 0.00 0.72", "Si* 2.15 1.48 0.00 → 2.21 1.51 0.01", "Si* 0.21 -2.60 0.00 → 0.21 -2.67 0.01", "Si* -2.36 1.12 0.00 → -2.41 1.16 0.01", "N* -1.12 2.40 0.00 → -1.14 2.38 -0.03", "N* 2.64 -0.23 0.00 → 2.63 -0.20 -0.03", "N* -1.52 -2.17 0.00 → -1.49 -2.17 -0.03", "N* -2.51 0.18 1.47 → -2.62 0.20 1.47", "N* 1.41 2.08 1.47 → 1.49 2.17 1.47", "N* 1.10 -2.27 1.47 → 1.14 -2.37 1.47", "Si* -0.22 2.72 1.45 → -0.20 2.67 1.44", "Si* -2.25 -1.55 1.45 → -2.20 -1.51 1.44", "Si* 2.47 -1.18 1.45 → 2.42 -1.15 1.44", "N* 1.41 2.09 -1.48 → 1.37 1.99 -1.45", "N* 1.10 -2.27 -1.48 → 1.04 -2.18 -1.45", "N* -2.51 0.18 -1.48 → -2.40 0.19 -1.45", "Si -0.21 2.72 -1.46 → -0.22 2.71 -1.46", "Si -2.25 -1.55 -1.46 → -2.23 -1.55 -1.46", "Si 2.47 -1.18 -1.46 → 2.46 -1.16 -1.46", "N -1.02 2.17 2.89 → -1.04 2.18 2.89", "N 2.39 -0.20 2.89 → 2.41 -0.19 2.89", "N -1.37 -1.97 2.89 → -1.36 -1.99 2.89"]}, "run_times": ["r²SCAN single point, in the DFT code, 2 runs (127 atoms): 11 s each on 16 vCPUs (AMD EPYC).", "HSE06 single point, in the DFT code, 2 runs (127 atoms): 51 s each on 16 vCPUs (AMD EPYC).", "RPA+ single point on r²SCAN's orbitals, in the DFT code, 2 runs (127 atoms): 1,479 to 1,863 s each on 32 vCPUs (AMD EPYC).", "RPA+ single point on HSE06's orbitals, in the DFT code, 2 runs (127 atoms): 1,848 to 1,971 s each on 32 vCPUs (AMD EPYC).", "CCSD(T) within RPA+ single point on HSE06's orbitals, in the DFT code, 2 runs (127 atoms): 7,950 to 11,141 s each on 60 vCPUs (Intel Xeon)."]}